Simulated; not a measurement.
{"film": "amorphous Ga–Zn oxide (Ga:Zn = 1:1)", "defect": "one H in an oxygen vacancy", "method": "Plane-wave PAW DFT in VASP 6.6.1, with the potentials In_d, Ga_d_GW, Zn, O and H, at 450 eV, in a periodic amorphous cell of about 72 metal atoms, made self-consistent at the one k-point (¼, ¼, ¼). Each run begins with a rough one in PBEsol, which in a charged cell gives a BRMIX warning, as it starts from neutral atoms. Every run is a single point at a structure that r²SCAN relaxed in our DFT code, in a cell that a learned potential had quenched. A defect's structure is a minimum from a search about one site. It needn't be the lowest there, nor its charge the stable one. The cell has one defect for about 100 O, and a uniform background cancels any charge. Its O are matched to the perfect film's by the least movement, which also names any vacant site, and a distance from the defect is from the nearest of that site and its H. r²SCAN and LAK are meta-GGAs, and HSE06 is a screened hybrid. A shift is a core electron's binding energy, as XPS sees it, less its element's mean in the perfect cell. An initial-state shift has no hole, and is that of the depth of r²SCAN's 1s level, for the metals too. A shift with the hole comes from the cost in total energy of taking an electron from one atom's O 1s, In 3d, Ga 2p or Zn 2p shell and out of the cell, while the valence electrons relax, without spin, and the atoms and the other core electrons are held. That cost less the 1s level's depth is set against its mean over eight O, or two atoms of that metal, drawn at random from the perfect cell, and the difference is added to the initial-state shift. A defect's cell is aligned with the perfect one on the levels of the half of the atoms that lie furthest from the defect. The atoms described are any hydroxyl's O, the nearest metal to any H on metal and, where electrons are trapped, the nearby metal or pair of metals whose spheres gain most s electrons in r²SCAN. Beside an H, those must also match the metals that hold the electrons in our DFT code. If that leaves no O or no metal, the most changed one is added, which is that within 4 Å whose 1s level the defect moves most, up or down. In, Ga and Zn count as bonded to O within 2.65, 2.35 and 2.5 Å, and to H within 2.45, 2.2 and 2.25, and H to O within 1.3.", "film's_making": "The film is modelled by 8 cubic, periodic and stoichiometric cells of 162 atoms, with no surface and no hydrogen of their own. A learned potential cooled each from a melt, at 10 K/ps from 1,900 to 700 K, at no pressure. r²SCAN relaxed the cells to zero pressure, though a cube keeps a shear stress of about 1 GPa, and aged them: it put a vacancy (neutral, and +2) or a proton at each O, or a hydride beside each metal atom, relaxed, undid that and relaxed again, and kept any form that was over 0.04 eV lower with no O–O or metal–metal bond. A wider search can still find lower ones. A sputtered or ALD film isn't made so, and its structure may differ.", "known_errors": "An initial-state shift can have the wrong sign beside a defect: in our first 450 or so defects, r²SCAN's hole added 0.4 to 1.0 eV at a hydroxyl, and took 0.3 to 1.0 eV from a metal with trapped electrons, 0.2 ± 0.1 from a hydride's metal and 0.1 ± 0.2 from an O beside a vacancy. Beside a charged defect that was alone, with no free carriers, the shifts would be roughly 0.2 eV higher for each positive charge and lower for each negative one, which can be 100% of them, and that isn't added. The few drawn atoms leave the zero of the shifts with a hole unsure by about 0.04 eV, or 8% of a shift of 0.5 eV. In five defects' cells, a cutoff of 600 eV or four k-points moved r²SCAN's shifts by at most 0.01 eV, or 2% of their mean size. Between gases, such shifts were within about 5% of those of PySCF with all electrons, though each metal had only two or three gases. No larger cell was tried, and no second code has repeated a film.", "lab_check": "Against hydroxyls' measured O 1s shifts in eight crystalline hydroxides and oxyhydroxides, r²SCAN's were 14% (0.16 eV) off on average, mostly too small, which passes our bar of 25%. LAK's and HSE06's were 12% off. In amorphous InGaZnO₄, ZnGa₂O₄ and ZnAl₂O₄, seven separations of O 1s from a metal's line, less the same in that metal's own oxide, were 92% (0.23 eV) off in r²SCAN, which misses that bar, though the sources themselves scatter by 0.1 to 0.3 eV. The shifts of metal–metal bonds in GaSe and InSe had the right sign and were 33% too small, but are too few for a test. No shift at a vacancy or a hydride was checked.", "series": "XPS shifts: single H atoms in oxygen vacancies in amorphous Ga–Zn oxide (Ga:Zn = 1:1)", "cell": {"name": "cell 2, site 115", "atoms_with_no_defect": "Ga36 Zn36 O90", "side_Å": 12.53, "film's_density_g/cm³": 5.17}, "charge": "−1", "hydrogen_is": "H on metal", "metals_about_the_vacant_site_in_the_perfect_film": "Ga2Zn", "atoms_within_4_Å_of_the_defect_or_described_below,_by_their_numbers_in_this_cell,_xyz_in_Å": "the vacant site: 0.52 -0.23 0.44; H 161: 0.00 0.00 0.00; Ga 32: 0.59 -0.12 -1.46; O 121: 1.31 -1.21 1.74; Zn 49: -0.61 -1.42 1.43; Ga 17: 2.53 0.21 1.70; O 152: 2.84 0.53 -0.08; O 103: -0.95 -0.61 -2.44; O 156: -2.05 -2.01 0.23; O 97: 1.08 1.44 -2.29; O 90: 1.54 1.80 2.30; O 87: 1.79 -1.41 -2.07; Zn 40: -2.13 0.94 -2.01; Zn 41: -0.05 1.23 3.26; O 119: -1.40 -0.52 3.03; Ga 30: 1.68 -3.02 1.67; Zn 43: -1.61 -2.28 -1.80; O 158: -1.51 2.66 -1.45; Zn 52: 2.51 2.14 -1.10; O 149: -0.13 -3.43 1.72; Ga 26: 3.12 -2.34 -1.21; O 145: 2.37 -3.44 0.05; O 95: -3.61 0.41 1.04; Ga 34: 4.01 -0.33 3.62", "about_this_form": ["A wider search in r²SCAN has since found a lower form at this site and charge.", "Its H is bonded as at charge +1, and metals nearby trap the two further electrons. Except in Ga-rich films with no In, such forms nearly always lie over their site's form at +1 in HSE06, even with the Fermi level at the conduction edge."], "atoms": [{"line": "O 1s of atom 121", "is": "the most changed O within 4 Å", "neighbours_(and_how_many_O_each_metal_has)": "Ga at 1.85 Å (4 O), Ga at 1.87 Å (3 O), Zn at 1.95 Å (4 O)", "from_the_defect_Å": 1.81, "in_the_perfect_film": "Ga at 1.90 Å (4 O), Ga at 1.92 Å (4 O), Ga at 1.95 Å (4 O)", "moved_from_there_Å": 1.48, "initial-state_shift_in_r²SCAN_eV": -0.33, "of_which_the_change_from_the_perfect_film_eV": -1.2, "shift_with_the_hole_eV": {"r²SCAN": -0.34, "LAK": -0.36, "HSE06": -0.33}}, {"line": "Ga 2p of atom 32", "is": "the nearest metal to an H on metal", "neighbours": "O at 1.83, 1.86 and 1.89 Å; H at 1.58 Å; nearest metal Zn at 2.98 Å", "from_the_defect_Å": 1.58, "in_the_perfect_film": "O at 1.83, 1.83, 1.85 and 1.87 Å; nearest metal Zn at 3.04 Å", "moved_from_there_Å": 0.09, "initial-state_shift_in_r²SCAN_eV": -0.11, "of_which_the_change_from_the_perfect_film_eV": 0.1, "shift_with_the_hole_eV": {"r²SCAN": -0.21, "LAK": -0.24, "HSE06": -0.24}}, {"line": "Ga 2p of atom 34", "is": "a metal with a share of the trapped electrons", "neighbours": "O at 1.88, 1.88 and 1.92 Å; nearest metal Ga at 2.48 Å", "from_the_defect_Å": 4.72, "in_the_perfect_film": "O at 1.83, 1.83, 1.86 and 1.92 Å; nearest metal Ga at 3.04 Å", "moved_from_there_Å": 0.29, "s_electrons_gained_in_r²SCAN": 0.1, "initial-state_shift_in_r²SCAN_eV": -0.37, "of_which_the_change_from_the_perfect_film_eV": -0.45, "shift_with_the_hole_eV": {"r²SCAN": -0.75, "LAK": -0.79, "HSE06": -0.8}}, {"line": "Ga 2p of atom 17", "is": "a metal with a share of the trapped electrons", "neighbours": "O at 1.83, 1.87 and 1.96 Å; nearest metal Ga at 2.48 Å", "from_the_defect_Å": 2.41, "in_the_perfect_film": "O at 1.77, 1.85, 1.86 and 1.90 Å; nearest metal Ga at 3.07 Å", "moved_from_there_Å": 0.64, "s_electrons_gained_in_r²SCAN": 0.07, "initial-state_shift_in_r²SCAN_eV": -0.29, "of_which_the_change_from_the_perfect_film_eV": -0.22, "shift_with_the_hole_eV": {"r²SCAN": -0.65, "LAK": -0.71, "HSE06": -0.69}}], "other_atoms_within_4_Å": {"columns": "the atom (and its neighbours), its distance from the defect in Å, its initial-state shift in r²SCAN, and the change in that from the perfect film, in eV", "rows": ["Zn 49 (4 O and 1 H, was 4 O) 1.91 0.31 0.23", "O 152 (GaZn2) 2.49 -0.85 -0.07", "O 103 (GaZn3, was GaZn2) 2.68 -0.24 0.04", "O 156 (GaZn3) 2.87 0.07 0.01", "O 97 (Ga2Zn) 2.91 -0.39 -0.12", "O 90 (Ga2Zn) 2.93 0.27 -0.28", "O 87 (Ga3) 3.05 0.27 0.02", "Zn 40 (4 O) 3.08 0.26 0.13", "Zn 41 (4 O) 3.23 0.43 -0.11", "O 119 (Ga2Zn2) 3.24 0.73 -0.08", "Ga 30 (4 O) 3.27 -0.27 -0.45", "Zn 43 (4 O) 3.32 -0.13 0.05", "O 158 (GaZn2) 3.38 -0.22 0.05", "Zn 52 (4 O) 3.46 -0.35 -0.01", "O 149 (GaZn3) 3.51 -0.21 -0.41", "Ga 26 (4 O) 3.73 0.14 0.04", "O 145 (Ga2Zn) 3.73 0.00 -0.07", "O 95 (Ga3) 3.78 0.33 -0.08"]}, "initial-state_shifts_in_r²SCAN_of_the_cell's_89_O": {"mean_change_from_the_perfect_film_of_the_12_within_4_Å_eV": -0.18, "greatest_eV": {"here": 0.73, "at_the_same_sites_in_the_perfect_film": 0.87}, "number_over_+0.8_eV": {"here": 0, "at_the_same_sites_in_the_perfect_film": 2}}, "rough_addition_to_the_shifts_beside_the_defect_if_it_were_alone,_with_no_background_or_free_carriers,_as_a_point_charge_in_the_film's_calculated_static_permittivity_eV": -0.25, "mean_seconds_for_one_hole_on_16_vCPUs,_with_the_last_two_starting_from_r²SCAN's_orbitals": {"the start in PBEsol": 230, "r²SCAN": 322, "LAK": 293, "HSE06": 2340}, "run_times": ["r²SCAN ground state, with core levels and field gradients, in VASP, 2 runs (162 atoms): 400 to 571 s each on 16 vCPUs (AMD EPYC, Intel Xeon).", "single points with a core hole in r²SCAN, then LAK, then HSE06, in VASP, 4 runs (162 atoms): 3,085 to 3,284 s each on 16 vCPUs (AMD EPYC, Intel Xeon).", "LAK ground state, with core levels and field gradients, in VASP (162 atoms): 595 s on 16 vCPUs (AMD EPYC).", "HSE06 ground state, with core levels and field gradients, in VASP (162 atoms): 2,368 s on 16 vCPUs (Intel Xeon)."]}